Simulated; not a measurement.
{"formula": "AgAu2O4", "space_group": "I4_1/a", "property": "lattice thermal conductivity", "of": {"temperature_K": 300}, "method": {"name": "the phonons' Boltzmann equation with three-phonon, four-phonon and isotope scattering but none by spins, and wave-like tunnelling between branches, on forces from r²SCAN", "program": "The DFT code, phono3py 4.13 and FourPhonon 1.3, with our own scripts for the force constants", "known_error": "In our test of r²SCAN near 300 K on 44 crystals that are bonded in three dimensions, it lay typically 13% above single crystals' measured values and 50% above polycrystals', and one in ten was off by a factor of 2. None of those was a metal or a magnet, or held hydrogen."}, "notes": ["Ag and Au are ordered here on sites with like surroundings, over which a real sample may mix them at random. The conductivity is the ordered model's. Scattering by disorder is left out, so the disordered alloy's may be several times lower, above all where it mixes unlike masses.", "The conductivity is a mean over directions, for the perfect lattice as it is at 0 K, whether or not that survives to this temperature.", "The forces are those of the ferromagnetic state that was calculated, at 0 K. Heat that the spins carry is left out, and so is their scattering of phonons. That scattering would lower the lattice's part, above all where the spins are disordered. In our test at 300 K, MnF₂, MnO and MnTe, and NiO and Fe₂O₃ with a U, came out at 0.7 to 1.4 times their measured conductivities, but Cr₂O₃ at 3.4 times.", "The strongest bonds set the cubic forces' share, which says little of a loosely held atom.", "The carriers' medians are weighted by the heat that each mode carries, and that of the free path needn't be the product of the other two. These medians follow whichever modes still carry the heat, so more scattering can raise them.", "Branches are counted from the lowest at each wavevector.", "The phonons' mesh has 490 wavevectors, and a listed mode's share of the heat is that of all its equivalent wavevectors together. The modes nearest Γ also stand for the longer waves that the mesh misses, so their shares, and those of the lowest frequencies, depend on the mesh.", "Tunnelling between branches is in the conductivity, and is left out of the shares of the heat and of the medians.", "The grains' walls are taken to scatter every phonon. The values by axis within one grain include tunnelling.", "The heat capacity and the diffusivity too are the vibrations' alone.", "Wavevectors q are in the reciprocal axes of the conventional cell.", "The values leave out spin–orbit coupling.", "The remaining notes are on the crystal's structure and ground state.", "r²SCAN can choose the wrong magnetic order, or give one to a crystal that really has none."], "caution": "Some of these results are doubtful; see the notes after them.", "structure": {"origin_choice": 2, "cell": {"a": 5.854, "c": 10.6}, "sites": [["Ag", "4a", 0, 0.25, 0.125], ["Au", "8d", 0, 0, 0.5], ["O", "16f", 0.1891, 0.0405, 0.344]], "relaxed_in": "r²SCAN", "starting_structure": "a calculated one from the Open Quantum Materials Database"}, "values": {"conductivity_W_per_m_K": 15, "conductivity_by_axis_W_per_m_K": {"a": 15, "b": 15, "c": 16}, "isotopically_pure_conductivity_W_per_m_K": 15, "conductivity_in_100_nm_grains_W_per_m_K": 8.3, "conductivity_by_axis_within_one_100_nm_grain_W_per_m_K": {"a": 8.4, "b": 8.4, "c": 8.2}, "frequency_below_which_heat_is_carried_in_100_nm_grains_cm-1": {"50%": 77, "90%": 180}, "percent_of_heat_by_the_lowest_three_branches_in_100_nm_grains": 48, "lattice_thermal_diffusivity_mm2_per_s": 6.1, "isochoric_heat_capacity_MJ_per_m3_K": 2.52, "heat_carriers": {"median_free_path_nm": 77, "median_speed_km_per_s": 2.1, "median_lifetime_ps": 37, "percent_of_heat_capacity_that_carries_half_the_heat": 1.7}, "frequency_below_which_heat_is_carried_cm-1": {"50%": 51, "90%": 129}, "percent_of_heat_by_frequency_cm-1": {"0 to 20": 7, "20 to 40": 26, "40 to 60": 26, "60 to 80": 11, "80 to 100": 10, "100 to 120": 8, "120 to 140": 3, "140 to 160": 2, "160 to 180": 1, "180 to 200": 1, "over 200": 4}, "percent_of_heat_by_branch": {"1": 24, "2": 23, "3": 20, "4": 3, "5": 4, "6": 3, "7 to 42": 23}, "modes_that_carry_the_most_heat": [{"branch": 3, "at": "q = (1/7, 0, 1/5)", "equivalent_wavevectors": 8, "frequency_cm-1": 41, "speed_km_per_s": 3.9, "lifetime_ps": 67, "percent_of_heat": 4.0}, {"branch": 3, "at": "q = (0, 0, 1/5)", "equivalent_wavevectors": 2, "frequency_cm-1": 26, "speed_km_per_s": 4.0, "lifetime_ps": 230, "percent_of_heat": 3.2}, {"branch": 3, "at": "q = (1/7, 0, 0)", "equivalent_wavevectors": 4, "frequency_cm-1": 34, "speed_km_per_s": 4.1, "lifetime_ps": 73, "percent_of_heat": 3.1}, {"branch": 2, "at": "q = (1/7, 0, 0)", "equivalent_wavevectors": 4, "frequency_cm-1": 16, "speed_km_per_s": 2.1, "lifetime_ps": 280, "percent_of_heat": 3.0}, {"branch": 2, "at": "q = (1/7, 0, 1/5)", "equivalent_wavevectors": 8, "frequency_cm-1": 24, "speed_km_per_s": 2.4, "lifetime_ps": 120, "percent_of_heat": 2.7}, {"branch": 3, "at": "q = (1/7, 1/7, 1/5)", "equivalent_wavevectors": 8, "frequency_cm-1": 51, "speed_km_per_s": 3.8, "lifetime_ps": 40, "percent_of_heat": 2.0}, {"branch": 1, "at": "q = (1/7, 1/7, 1/5)", "equivalent_wavevectors": 8, "frequency_cm-1": 28, "speed_km_per_s": 2.3, "lifetime_ps": 95, "percent_of_heat": 1.7}, {"branch": 1, "at": "q = (1/7, 0, 1/5)", "equivalent_wavevectors": 8, "frequency_cm-1": 20, "speed_km_per_s": 2.1, "lifetime_ps": 93, "percent_of_heat": 1.7}], "heat_capacity_weighted_anharmonic_linewidth_percent_of_frequency": 0.82, "cubic_forces_at_classical_thermal_displacements_percent_of_harmonic": 14, "four_phonon_percent_of_heat_carrying_phonons_scattering": 6, "tunnelling_percent_of_conductivity": 2}, "ground_state": {"method": "r²SCAN", "program": "dft", "energy_above_hull_meV_per_atom": 0, "magnetic_order": "ferromagnetic"}, "notes_on_the_results": {"notes": ["The force constants were fitted to the forces in 100 randomly displaced supercells, without the long-range forces of Born charges, which couldn't be calculated.", "The conductivity would be 6% higher without four-phonon scattering, and unchanged in the relaxation-time approximation.", "Our own correction for the longest sound waves, which phono3py's mesh samples poorly, gives 11% of the conductivity.", "By the fitted force constants, the lowest optical mode at Γ is 71 cm⁻¹, moving the atoms mostly along c, with 79% of its kinetic energy on Ag and 19% on Au; and the lowest mode of the waves that double the cell, at the zone-boundary point q = (0, 0, 1), is 51 cm⁻¹, moving the atoms mostly perpendicular to c, with 56% of its kinetic energy on Au, 29% on Ag and 16% on O. A mode can be low because its atoms are heavy, so these shares needn't show which atom is held most loosely.", "A separate calculation of its harmonic spectrum, by frozen waves, found no imaginary mode at its own wavevectors.", "The remaining notes are on the crystal's structure and ground state.", "Without a U, the gap in r²SCAN of a compound with moments on an open d shell can be several times too narrow."]}, "run_times": {"this_property": ["Drawing of randomly displaced supercells: 2 s on 4 vCPUs (AMD EPYC).", "r²SCAN single point, 104 runs (spin-polarised): from 43 s (42 atoms, 32 k-points) to 3.9 min (70 atoms, 60 k-points) on 16 vCPUs, summing to 2.3 h.", "PBEsol+U single point, 4 runs (14 atoms, spin-polarised): from 8 s to 10 s (both of those: 4×4×4 k-mesh) on 4 vCPUs (AMD EPYC), summing to 34 s.", "PBEsol+U single point (14 atoms, 576 k-points, spin-polarised): 16 s on 16 vCPUs (AMD EPYC).", "PBEsol+U search for the lowest filling of the orbitals, 2 runs (14 atoms, 16 k-points, spin-polarised, light settings): 5 to 15 s each on 4 vCPUs (AMD EPYC).", "PBEsol+U relaxation (14 atoms, 200 k-points, spin-polarised, 6 steps): 9 s on 16 vCPUs (AMD EPYC).", "PBEsol+U single point with band energies, 5 runs (14 atoms, 576 k-points, spin-polarised): from 15 s (bands at 3 k-points) to 43 s (bands at 641 k-points) on 16 vCPUs (AMD EPYC), summing to 1.9 min.", "phono3py and FourPhonon, phonon Boltzmann transport with three-phonon scattering and randomly sampled four-phonon processes, after a fit of force constants to given forces (14 atoms, 490 three-phonon q-points): 4.7 min on 16 vCPUs (AMD EPYC).", "Together these used 39 vCPU-hours."]}}